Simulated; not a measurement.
{"property": "adsorption energy", "adsorbate": "Hf(NEtMe)4", "adsorbate_name": "tetrakis(ethylmethylamido)hafnium", "adsorbate_formula": "C12H32HfN4", "surface": "Ru(0001), with a quarter layer of O in hcp hollows (2×2)", "series": ["Adsorption of compounds of Hf on Ru(0001), with a quarter layer of O in hcp hollows (2×2), changing the ligands", "Adsorption of Hf(NEtMe)4 on metals with adsorbed O, changing the metal, with its usual cover of O", "Adsorption of Hf(NEtMe)4 on the metals, nitrides and oxides that meet in selective deposition, changing the surface", "Adsorption of Hf(NEtMe)4 on Ru(0001), changing how the surface is ended"], "definition": "The energy of the slab with one adsorbate, less those of the relaxed clean slab and the free adsorbate, so that a negative one means binding. It has no zero-point, thermal or spin–orbit term.", "method": "Plane-wave PAW DFT, with a dipole correction and Gaussian smearing of 0.2 eV, extrapolated to none. r²SCAN+rVV10 relaxed the slabs at a cutoff of 570 eV with a shifted 2×2 mesh, and their energies are single points with a shifted 3×3 mesh. rev-vdW-DF2 and vdW-DF2 each relaxed the lowest structure and its references again, with no search of its own (so a looser form may be lower in it) and with the slab scaled to its own lattice, at 510 eV (570 for vdW-DF2). The free adsorbate is in a box, at Γ with 0.01 eV of smearing, relaxed from a conformer that the learned potential OrbMol chose. The DFT code's cutoffs are the middle of a smooth edge, and its single points have its search for lower electronic states. The slab's runs have no spin.", "slab": "The slab was cut from the bulk crystal, with 4 atomic layers. The lowest 2 are held at the bulk's places. Its pattern was then repeated in a wider cell. Its cell has 112 Ru and 7 O, and one adsorbate on one side, which is 0.57 per nm².", "search": "The learned potential PET-MAD with D3 and another learned potential proposed poses from 240 starts and 48 further moves. DFT took a few steps in 11 trials, and went on to relax 5. The search was for the whole molecule, and didn't look for its reactions, whose products may lie much lower. Whichever whole structure was lowest was relaxed further, with a tolerance of 0.005 eV/Å. DFT also started from the structure that was found for Zr(NEtMe)4 on the same slab, with its metal replaced. Starts were put in contact, so a barrier may lie between the gas and a structure here.", "known_errors": "This sort of face wasn't checked against measurements. On others r²SCAN+rVV10 mostly bound small adsorbates too strongly, with mean errors of 23% for atoms, radicals and CO on bare metals, 31% for other molecules there and 41% on bare conducting compounds. Against the RPA on its own structures, on Cu, Ru, Mo and TiN, r²SCAN+rVV10 bound molecules more strongly by 0.42 eV on average (44%, in 38 cases), and atoms and radicals by 0.45 eV (12%, in 17). rev-vdW-DF2 did so by 21% and 13%. In 70 random cases, two searches that were at least as thorough as this one differed by over 0.05 eV in five (by up to 1.2 eV, or about 50%), and in a sixth only one of them found a minimum with the molecule whole. So a lower structure is missed in a few per cent or more. In 25 cases, 1.3 to 2 times the area moved the energy by 0.02 eV on average (1%), and 0.19 at most. On ten metallic faces two more held layers moved CO's and O's energies by 0.06 eV on average (2%), and by 0.13 at most.", "adsorption_energy_eV": {"r²SCAN+rVV10": -2.96, "rev-vdW-DF2": -2.28, "vdW-DF2": -1.6}, "agreement": "The 3 functionals agree on the sign. They span 1.36 eV, or 46% of r²SCAN+rVV10's value.", "log10_of_the_desorption_rate_per_s": {"about": "Only an estimate, which takes the binding energy for the barrier. Its prefactor of 1e16 per second is assumed, and could be off by two or three powers of ten. Each 0.1 eV of error in the energy is about another, and r²SCAN+rVV10 mostly binds too strongly, so the true rate is probably higher, and may lie outside the range. A reaction may come first.", "150 °C": {"r²SCAN+rVV10": -19, "range_over_the_functionals": [-19, -3]}, "300 °C": {"r²SCAN+rVV10": -10, "range_over_the_functionals": [-10, 2]}}, "in_r²SCAN+rVV10": {"geometry": {"about": "A bond here is a distance within 0.4 Å of the sum of two covalent radii, or 0.3 Å with H.", "binding": "Its Hf is bonded to 1 O of the surface; 2 of its N are each bonded to 1 Ru of the surface; 1 of its H is bonded to 1 Ru of the surface; 1 of its C is bonded to 1 Ru of the surface.", "bonds_to_the_surface": {"adsorbate Hf (which had bonds to 4 N) to surface O (which had bonds to 3 Ru)": {"ang": [2.1], "bond_index_ICOBI": [0.53]}, "adsorbate N (which had bonds to 2 C and 1 Hf) to surface Ru (which had 1 O among its neighbours)": {"ang": [2.24, 2.32], "bond_index_ICOBI": [0.4, 0.34]}, "adsorbate H (which had bonds to 1 C) to surface Ru": {"ang": [2.04], "bond_index_ICOBI": [0.06]}, "adsorbate C (which had bonds to 3 H and 1 N) to surface Ru": {"ang": [2.62], "bond_index_ICOBI": [0.07]}}, "height_of_its_lowest_N_over_the_outermost_O_ang": 1.25, "its_most_changed_bonds_free_and_adsorbed_ang": {"Hf–N": [[2.05, 2.252], [2.047, 2.237], [2.038, 2.028], [2.032, 2.023]], "C–N": [[1.45, 1.491], [1.452, 1.477], [1.451, 1.473], [1.45, 1.459]], "C–H": [[1.101, 1.135], [1.095, 1.109], [1.101, 1.114], [1.103, 1.093]]}, "largest_move_in_the_slab_but_for_H_ang": {"Ru": 0.27}, "shortest_distance_to_its_periodic_images_ang": 5.86}, "parts_of_the_energy_eV": {"straining_the_slab": 0.79, "straining_the_adsorbate": 2.02, "between_its_periodic_images_without_the_slab": -0.01, "joining_the_two_in_those_shapes": -5.76}, "rVV10's_term_within_the_whole_eV": -1.63, "bader_charges_e": {"net_on_the_adsorbate's_atoms": 0.42, "at_its_closest_bonds_before_and_after": {"adsorbate Hf (which had bonds to 4 N)": [2.41, 2.45], "surface O (which had bonds to 3 Ru)": [-0.93, -1.12], "adsorbate N (which had bonds to 2 C and 1 Hf)": [-1.27, -1.14], "surface Ru (which had 1 O among its neighbours)": [0.24, 0.34]}}, "dipole_of_the_free_adsorbate_debye": 0.35, "work_function_clean_and_covered_eV": [5.29, 3.8], "d_band_centre_of_the_clean_site_from_the_fermi_level_eV": {"Ru": -1.8}, "other_relaxed_structures": [{"binding": "Its Hf is bonded to 1 O of the surface; 2 of its N are each bonded to 1 Ru of the surface; 2 of its H are each bonded to 1 Ru of the surface.", "closest_bonds": ["adsorbate Hf (which had bonds to 4 N) to surface O (which had bonds to 3 Ru), 2.10 Å", "adsorbate N (which had bonds to 2 C and 1 Hf) to surface Ru (which had 1 O among its neighbours), 2.25 Å"], "energy_from_the_same_zero_eV": -2.91}, {"binding": "Its Hf is bonded to 1 O of the surface; 3 of its H are each bonded to 1 Ru of the surface.", "closest_bonds": ["adsorbate Hf (which had bonds to 4 N) to surface O (which had bonds to 3 Ru), 2.27 Å", "adsorbate H (which had bonds to 1 C) to surface Ru, 1.87 Å"], "energy_from_the_same_zero_eV": -2.85}], "structure": {"about": "In Å, from the slab's nearest atom, with z along the outward normal.", "cell_ang": [[14.271, 0.0, 0.0], [-7.136, 12.359, 0.0], [0.0, 0.0, 31.0]], "adsorbate": ["Hf 3.52 0.03 3.17", "C 1.85 -0.48 6.95", "C 3.03 -0.97 6.11", "N 2.74 -1.06 4.69", "C 1.84 -2.18 4.39", "H 1.53 0.52 6.62", "H 1.00 -1.15 6.88", "H 2.14 -0.41 8.01", "H 3.34 -1.96 6.48", "H 3.88 -0.31 6.26", "H 1.78 -2.37 3.31", "H 2.21 -3.10 4.86", "H 0.82 -2.01 4.74", "C 7.04 2.36 3.96", "C 5.71 2.29 3.23", "N 4.67 1.52 3.90", "C 4.34 2.07 5.21", "H 7.44 1.36 4.17", "H 6.94 2.89 4.91", "H 7.77 2.90 3.35", "H 5.35 3.31 3.03", "H 5.88 1.83 2.24", "H 5.09 1.83 5.98", "H 3.37 1.69 5.56", "H 4.25 3.17 5.17", "C 6.48 -1.44 4.58", "C 6.42 -1.28 3.07", "N 5.07 -1.45 2.49", "C 4.63 -2.84 2.70", "H 6.18 -2.44 4.90", "H 5.85 -0.70 5.08", "H 7.51 -1.29 4.91", "H 6.78 -0.28 2.79", "H 7.11 -2.00 2.61", "H 4.32 -3.02 3.74", "H 5.42 -3.56 2.46", "H 3.71 -3.06 2.11", "C 2.10 3.54 3.26", "C 1.26 2.29 3.35", "N 1.67 1.12 2.52", "C 0.54 0.20 2.55", "H 1.83 4.14 2.38", "H 3.16 3.32 3.19", "H 1.92 4.17 4.14", "H 0.22 2.54 3.10", "H 1.24 1.93 4.39", "H -0.33 0.58 1.93", "H 0.08 0.14 3.55", "H 0.80 -0.82 2.26"], "nearest_atoms_of_the_slab": ["Ru 0.00 0.00 0.00", "O 2.96 -0.73 1.30", "Ru 4.09 -3.53 0.00", "O 7.17 -4.15 1.22", "Ru 4.78 -0.96 0.32", "O -1.04 2.95 1.23", "Ru 2.44 1.04 0.34", "Ru 5.08 1.73 0.03", "O 8.17 1.17 1.23", "O 4.11 4.71 1.22", "Ru 6.66 -2.60 0.04", "Ru 3.00 3.49 0.07", "Ru 1.96 -1.88 0.02", "Ru 7.12 -0.07 0.06", "Ru 1.02 5.31 -0.02", "Ru -2.11 1.70 0.08", "Ru 7.62 2.72 0.08", "Ru 0.56 2.68 0.05", "Ru 6.07 -5.38 0.08", "Ru -0.42 -2.68 0.08", "Ru 5.71 4.38 0.08", "Ru -2.58 -0.81 0.09", "Ru 1.50 -4.35 0.09", "Ru 9.20 -1.77 -0.03", "O -2.02 -2.36 1.23", "O 2.04 -5.89 1.23", "Ru 3.55 6.26 0.09", "Ru 3.66 -6.20 0.09"]}}, "as_the_other_functionals_relaxed_it": {"rev-vdW-DF2": {"lattice_longer_by_percent": 0.5, "binding": "Its Hf is bonded to 1 O of the surface; 2 of its N are each bonded to 1 Ru of the surface; 1 of its H is bonded to 1 Ru of the surface.", "bond_from_its_Hf_to_O_ang": 2.12}, "vdW-DF2": {"lattice_longer_by_percent": 3.6, "binding": "Its Hf is bonded to 1 O of the surface; 1 of its N is bonded to 1 Ru of the surface; 1 of its H is bonded to 1 Ru of the surface.", "bond_from_its_Hf_to_O_ang": 2.14}}, "orbital_levels_from_the_vacuum_eV": {"about": "An empty level within 1.2 eV of the vacuum is left out.", "r²SCAN+rVV10": {"free_adsorbate": {"highest_filled": -4.68}}}, "runs_below": "They are those on the slab with its adsorbate, and any that ran out of memory. The references' had like inputs, and are left out with their warnings. The first steps were stopped after six on purpose, which the DFT code can call a failure.", "run_times": ["relaxations with a learned potential, and not DFT (168 atoms): 59 s on one shared H100.", "search for poses with the learned potential PET-MAD-S 1.6.0 and D3 (168 atoms): 2,627 s on 16 vCPUs (AMD EPYC).", "r²SCAN+rVV10 first steps from several poses in the DFT code, 3 runs (168 atoms): 844 to 1,603 s each on 16 vCPUs (AMD EPYC).", "r²SCAN+rVV10 relaxation, 6 runs (168 atoms): 282 to 1,730 s each on 16 vCPUs (AMD EPYC, AMD EPYC 9755, Intel Xeon 6975P-C).", "r²SCAN+rVV10 single point, 3 runs (168 atoms): 409 to 1,039 s each on 32 vCPUs (AMD EPYC, AMD EPYC 9755).", "rev-vdW-DF2 relaxation (168 atoms): 1,936 s on 16 vCPUs (Intel Xeon Platinum 8488C).", "rev-vdW-DF2 single point (168 atoms): 358 s on 32 vCPUs (AMD EPYC 9755).", "vdW-DF2 relaxation (168 atoms): 3,396 s on 16 vCPUs (Intel Xeon 6975P-C).", "vdW-DF2 single point (168 atoms): 383 s on 32 vCPUs (AMD EPYC 9755)."]}